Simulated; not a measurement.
{"material": "amorphous Al₆₂La₂₆Si₁₂ oxynitride with 17% N", "family": "amorphous high-κ oxides", "design": {"base": "Al", "second": "Si", "second_percent": 12, "third": "La", "third_percent": 26, "fourth": null, "fourth_percent": 0, "nitrogen": 17}, "nominal_atomic_percent": {"Al": 25.43, "La": 10.67, "N": 10.03, "O": 48.95, "Si": 4.92}, "method": "One cell of this glass, which learned potentials quenched from the melt and DFT then relaxed. One cell's values scatter about the glass's. Springs kept the hot anions from pairing. So fast a quench leaves more disorder than a real glass has, and the composition may really crystallise or unmix. VASP then calculated the cells in r²SCAN+rVV10 at one k-point, without spin. A cell counts as relaxed if no force is over 0.15 eV/Å. A learned potential proposes how the ions follow a strain or a field, and directions in which it slides are pinned. That can leave one cell's modulus a fifth too high. The moduli are Voigt's averages, an upper bound. Neighbours are counted within 1.32 times the cation's usual distance to its three nearest anions, and their means are over the cations. The mean bond length averages each kind of bond's median. The formation energy is from the elements' crystals and molecules, whose runs had their own cutoff and k-meshes, with no correction. The electrons' responses are plain r²SCAN's. The spectrum is of independent electrons on a finer mesh, with the empty bands raised by HSE06's shift. Tauc's line is fitted where α is 30,000 to 200,000 per cm, and no gap is given where it ends well below the cells' lowest transitions. The index is at 633 nm, from ε∞ in a finite field, with that spectrum's dispersion.", "check_against_measurements": {"summary": "Against measurements on dense films and bulk glasses of oxides and oxynitrides, this method's mean error, and its root-mean-square error in a change, were: density 1% low and 5% (45 cases); Young's modulus 18% low and 21% (29 cases); index 1% high and 3% (34 cases); dielectric constant κ 3% low and 37% (76 cases); Tauc gap 13% low and 23% (31 cases, and 1 with no value). Over amorphous materials of all sorts, they were 1% high and 2% for 50 bond lengths, and 1% high and 13% for 53 coordination numbers. No formation energy or thermal conductivity was compared.", "properties": {"density": {"bar": "met", "least_change_taken_as_resolved": "12%"}, "Young's modulus": {"bar": "missed, with an error in a change of 21% (23% among films), against a bar of 11% and 64% for predicting no change", "least_change_taken_as_resolved": "26%"}, "refractive index": {"bar": "missed, with an error in a change of 4.1% among films, against a bar of 3.5% and 19% for predicting no change", "least_change_taken_as_resolved": "7%"}, "dielectric constant κ": {"bar": "missed, with an error in a change of 37% (45% among films), against a bar of 15% and 90% for predicting no change", "least_change_taken_as_resolved": "57%"}, "Tauc gap": {"bar": "missed, with an error in a change of 23%, against a bar of 9% and 39% for predicting no change", "least_change_taken_as_resolved": "26%"}, "mean bond length": {"bar": "missed, with an error in a change of 2.7% among films, against a bar of 2% and 22% for predicting no change", "least_change_taken_as_resolved": "4%"}, "mean coordination number": {"bar": "missed, with an error in a change of 13% (15% among films), against a bar of 10% and 69% for predicting no change", "least_change_taken_as_resolved": "17%"}}}, "atoms_in_the_cell": {"Al": 26, "La": 10, "N": 10, "O": 49, "Si": 5}, "density_g_per_cm3": 4.116, "youngs_modulus_gpa": 104.71, "mean_coordination": 4.902, "mean_bond_length_angstrom": 2.049, "formation_energy_ev_per_atom": -2.994, "bulk_modulus_gpa": 92.784, "shear_modulus_gpa": 39.907, "failures": [], "structure_from_the_learned_potential": {"cubic_cell_side_angstrom": 10.839, "positions_angstrom": {"Al": [[0.8, 6.875, 3.875], [1.53, 10.7, 9.577], [10.346, 7.943, 1.109], [2.32, 8.92, 0.728], [5.566, 9.434, 5.391], [3.047, 7.844, 5.622], [0.619, 9.506, 6.789], [1.03, 3.837, 4.027], [3.767, 4.922, 9.614], [5.339, 7.645, 10.76], [5.475, 4.333, 2.6], [1.403, 2.855, 9.727], [6.622, 9.383, 8.334], [7.575, 6.39, 3.915], [5.425, 0.92, 6.208], [2.798, 10.802, 4.928], [3.801, 2.7, 4.301], [2.81, 3.684, 1.53], [9.404, 10.831, 7.698], [2.358, 1.345, 7.109], [6.081, 6.785, 6.482], [0.863, 9.646, 3.039], [5.72, 3.896, 7.567], [7.602, 8.533, 1.649], [3.321, 0.616, 2.067], [1.118, 7.013, 9.373]], "La": [[3.758, 8.479, 8.498], [9.354, 0.364, 10.814], [4.162, 7.17, 2.715], [7.608, 2.814, 4.913], [10.099, 4.758, 1.116], [1.957, 4.973, 6.883], [9.046, 3.598, 8.548], [8.979, 7.442, 8.793], [4.936, 0.662, 10.205], [8.787, 9.198, 4.675]], "N": [[5.571, 9.264, 9.836], [3.452, 2.308, 2.533], [5.544, 10.15, 7.091], [3.7, 1.361, 5.711], [2.904, 3.556, 10.533], [5.324, 5.9, 10.113], [0.281, 5.358, 4.838], [6.519, 3.926, 1.065], [6.268, 0.138, 4.593], [1.224, 0.247, 5.926]], "O": [[0.031, 3.97, 9.902], [8.81, 8.519, 0.385], [2.624, 6.226, 9.033], [4.309, 7.105, 6.589], [0.359, 8.527, 4.385], [1.178, 4.043, 2.278], [0.042, 2.463, 4.512], [2.899, 0.277, 8.498], [8.333, 7.639, 2.951], [3.906, 4.987, 2.087], [2.5, 6.724, 4.467], [2.234, 10.791, 3.286], [4.063, 4.24, 7.948], [0.796, 1.264, 10.333], [10.773, 6.764, 2.338], [6.385, 7.906, 5.041], [5.45, 3.341, 4.114], [6.101, 7.792, 1.447], [1.973, 8.43, 6.852], [0.123, 6.571, 8.003], [3.644, 7.823, 0.377], [10.791, 6.869, 10.636], [6.237, 2.342, 6.826], [9.165, 4.121, 6.287], [1.576, 2.723, 7.887], [0.222, 10.337, 8.383], [5.047, 0.049, 2.007], [6.854, 7.687, 7.786], [0.252, 9.543, 1.31], [7.109, 1.789, 2.635], [8.154, 5.436, 10.186], [2.133, 8.415, 2.398], [7.002, 1.263, 0.101], [1.661, 8.807, 9.846], [6.581, 3.7, 9.142], [2.539, 3.764, 4.933], [10.403, 10.83, 3.731], [8.659, 6.664, 5.414], [8.983, 2.601, 0.927], [2.865, 10.637, 0.491], [6.45, 5.096, 6.533], [7.579, 10.138, 2.354], [9.727, 9.164, 6.746], [9.374, 0.834, 6.007], [6.057, 5.806, 3.377], [9.184, 1.423, 8.734], [8.574, 4.801, 3.82], [3.81, 9.285, 4.911], [8.252, 9.889, 8.735]], "Si": [[6.608, 4.831, 10.386], [9.493, 5.262, 5.179], [7.375, 2.47, 1.134], [6.396, 0.296, 2.901], [10.723, 0.955, 5.023]]}}, "structure_relaxed_by_dft": {"cubic_cell_side_angstrom": 10.838, "positions_angstrom": {"Al": [[0.808, 6.882, 3.861], [1.532, 10.69, 9.573], [10.328, 7.944, 1.11], [2.313, 8.909, 0.73], [5.572, 9.421, 5.387], [3.055, 7.848, 5.619], [0.615, 9.492, 6.784], [1.027, 3.833, 4.017], [3.768, 4.926, 9.62], [5.333, 7.648, 10.764], [5.481, 4.333, 2.596], [1.404, 2.855, 9.718], [6.62, 9.381, 8.336], [7.565, 6.405, 3.924], [5.427, 0.91, 6.21], [2.801, 10.798, 4.921], [3.802, 2.697, 4.297], [2.807, 3.676, 1.527], [9.402, 10.826, 7.695], [2.353, 1.346, 7.1], [6.077, 6.777, 6.489], [0.856, 9.643, 3.039], [5.728, 3.895, 7.568], [7.595, 8.543, 1.651], [3.317, 0.606, 2.068], [1.115, 7.012, 9.369]], "La": [[3.756, 8.474, 8.502], [9.366, 0.356, 10.819], [4.154, 7.155, 2.714], [7.609, 2.821, 4.925], [10.096, 4.763, 1.118], [1.975, 4.986, 6.87], [9.049, 3.585, 8.566], [8.987, 7.461, 8.784], [4.935, 0.663, 10.203], [8.785, 9.204, 4.671]], "N": [[5.565, 9.267, 9.835], [3.439, 2.301, 2.532], [5.539, 10.135, 7.089], [3.702, 1.358, 5.708], [2.902, 3.558, 10.528], [5.323, 5.906, 10.12], [0.283, 5.358, 4.812], [6.528, 3.928, 1.063], [6.291, 0.135, 4.61], [1.22, 0.248, 5.922]], "O": [[0.033, 3.972, 9.901], [8.798, 8.527, 0.378], [2.617, 6.217, 9.036], [4.309, 7.1, 6.588], [0.361, 8.528, 4.392], [1.174, 4.042, 2.265], [0.029, 2.466, 4.508], [2.895, 0.269, 8.485], [8.333, 7.642, 2.942], [3.904, 4.977, 2.092], [2.499, 6.716, 4.481], [2.226, 10.78, 3.284], [4.071, 4.245, 7.952], [0.802, 1.261, 10.323], [10.761, 6.762, 2.332], [6.386, 7.887, 5.036], [5.448, 3.34, 4.108], [6.085, 7.82, 1.453], [1.983, 8.434, 6.848], [0.121, 6.58, 7.99], [3.635, 7.816, 0.371], [10.777, 6.885, 10.624], [6.237, 2.339, 6.825], [9.179, 4.138, 6.307], [1.578, 2.733, 7.875], [0.221, 10.326, 8.381], [5.041, 0.037, 2.048], [6.852, 7.685, 7.789], [0.248, 9.541, 1.308], [7.105, 1.8, 2.647], [8.158, 5.442, 10.189], [2.121, 8.398, 2.401], [6.996, 1.259, 0.114], [1.657, 8.8, 9.844], [6.586, 3.706, 9.141], [2.538, 3.759, 4.926], [10.395, 10.824, 3.727], [8.667, 6.678, 5.413], [8.989, 2.594, 0.933], [2.866, 10.624, 0.491], [6.455, 5.09, 6.526], [7.585, 10.147, 2.351], [9.719, 9.169, 6.744], [9.366, 0.839, 6.007], [6.062, 5.809, 3.359], [9.189, 1.413, 8.741], [8.562, 4.802, 3.835], [3.819, 9.279, 4.896], [8.247, 9.89, 8.731]], "Si": [[6.608, 4.839, 10.389], [9.501, 5.272, 5.18], [7.378, 2.473, 1.14], [6.405, 0.301, 2.918], [10.721, 0.954, 5.021]]}}, "run_times": ["melt and quench on the learned potential PET-MAD-S 1.6 (with VASP's single points, to correct its pressure), 6 runs (100 atoms): 5,595 to 5,820 s each on 4 vCPUs (AMD EPYC).", "r²SCAN+rVV10 relaxation in VASP, 6 runs (100 atoms): 331 to 1,004 s each on 16 vCPUs (AMD EPYC).", "r²SCAN response to a field in VASP, 4 runs (100 atoms): 2,349 to 2,676 s each on 16 vCPUs (AMD EPYC).", "r²SCAN+rVV10 force constants in VASP, 4 runs (100 atoms): 669 to 1,006 s each on 16 vCPUs (AMD EPYC, Intel Xeon).", "r²SCAN+rVV10 elastic constants in VASP, 6 runs (100 atoms): 816 to 1,678 s each on 16 vCPUs (AMD EPYC, Intel Xeon).", "HSE06 levels in VASP, 4 runs (100 atoms): 192 to 321 s each on 16 vCPUs (AMD EPYC).", "r²SCAN optical spectrum in VASP, 4 runs (100 atoms): 692 to 1,147 s each on 16 vCPUs (AMD EPYC)."]}